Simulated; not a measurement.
{"formula": "ErScO2Se", "space_group": "P2_1/m", "property": "relaxed structure and formation energy", "method": {"name": "r²SCAN", "program": "our DFT code", "known_error": "On compounds of trivalent lanthanides with 4f in the core in our tests, it missed measured volumes by 1.5% and five formation enthalpies by 0.1 eV per atom on average. Its competing phases and elements may have used any of our builds. Put on one zero, their energies agreed within 0.13 meV per atom in nine of ten, but about one magnetic run in fifty ended in another state."}, "notes": ["A learned potential took the relaxation's first steps, and DFT finished it. No distortion of lower symmetry was looked for, except any that an order of spins or orbitals brings, so the crystal may be unstable against one.", "The hull is built from a list of measured and predicted phases of these elements, in the same method. Most of those were relaxed by a learned potential and then loosely by DFT, which in a few left the potential's cell as it was.", "A label such as O1 counts that element's sites, in the structure's order.", "Our list of phases has no other structure of this formula, so none was compared.", "Er is calculated as trivalent, with its 4f electrons held in the core, so their moment and levels are left out. Its PAW file is pslibrary's, regenerated with an added f projector that was set by agreement with VASP.", "Holding 4f in the core leaves false steps in formation energy from one lanthanide to the next. In our tests against measurement, and relative to La₂O₃, the sesquioxides in plain r²SCAN are bound too weakly by 0.4 eV for each Pr, 0.25 for Nd and 0.1 for Sm, and too strongly by up to 0.1 for Tb to Er and 0.2 for Tm. Gd's and Lu's, with 4f in the valence, are 0.15 and 0.2 too weak on that scale. The steps are smaller in alloys. The energy above the hull mostly cancels these steps. A frozen 4f shell overstates the lanthanides' contraction. In our r²SCAN tests against measured cells, insulators' volumes were typically 2% too large with Pr or Nd and 1 to 2% too small with Dy to Tm, against 0.5% too large with Y, La or Lu.", "The gap in r²SCAN is usually too narrow, but the 4f levels that are left out, above all Pr's and Tb's, can really lie inside a wide gap, and make the real one narrower still."], "values": {"formation_energy_eV_per_atom": -3.362, "energy_above_hull_meV_per_atom": 0, "band_gap_eV": 2.76, "gap_is_direct": false, "least_direct_gap_eV": 3.31, "density_g_per_cm3": 6.4, "volume_Å3_per_atom": 16.78, "magnetic_order_without_4f_moments": "none", "dimensions_of_bonding": 3, "is_polar": false, "nearest_neighbours_Å": {"Sc–O": 2.04, "Er–O": 2.2, "Sc–Se": 2.74}, "neighbours": {"Er": "4 O (2 at 2.20, 1 at 2.22 and 1 at 2.28 Å) and 3 Se (1 at 2.90 and 2 at 3.05 Å) [1 more Se at 3.86 Å]", "Sc": "4 O (1 at 2.04, 1 at 2.05 and 2 at 2.10 Å), 3 Se (1 at 2.74 and 2 at 3.30 Å) and 2 Sc at 3.25 Å", "O1": "3 Sc (1 at 2.05 and 2 at 2.10 Å) and 1 Er at 2.28 Å", "O2": "1 Sc at 2.04 Å and 3 Er (2 at 2.20 and 1 at 2.22 Å)", "Se": "3 Sc (1 at 2.74 and 2 at 3.30 Å) and 3 Er (1 at 2.90 and 2 at 3.05 Å)"}, "shortest_distances_of_other_pairs_Å": {"Er–Sc": 3.38, "Er–Er": 3.44}, "lowest_mixture_of_other_formulas": [{"formula": "Er2O2Se", "space_group": "P-3m1", "share_of_atoms": 0.5, "formation_energy_eV_per_atom": -3.482, "structure_is_from": "the Materials Project"}, {"formula": "Sc2O3", "space_group": "Ia-3", "share_of_atoms": 0.333, "formation_energy_eV_per_atom": -3.857, "structure_is_from": "the Materials Project"}, {"formula": "Sc2Se3", "space_group": "Fddd", "share_of_atoms": 0.167, "formation_energy_eV_per_atom": -1.97, "structure_is_from": "the Materials Project"}], "energy_above_that_mixture_meV_per_atom": -7}, "structure": {"cell": {"a": 6.303, "b": 3.901, "c": 7.258, "beta": 109.87}, "sites": [["Er", "2e", 0.1857, 0.25, 0.4317], ["Sc", "2e", 0.1595, 0.25, 0.9243], ["O", "2e", 0.9729, 0.25, 0.1074], ["O", "2e", 0.9841, 0.25, 0.6307], ["Se", "2e", 0.5355, 0.25, 0.2559]], "relaxed_in": "r²SCAN", "before_relaxation": {"source": "a calculated one from the Alexandria database", "space_group": "P2_1/m", "cell": {"a": 6.357, "b": 3.934, "c": 7.312, "beta": 110.08}, "sites": [["Er", "2e", 0.1863, 0.25, 0.4326], ["Sc", "2e", 0.1589, 0.25, 0.9249], ["O", "2e", 0.9725, 0.25, 0.1072], ["O", "2e", 0.9838, 0.25, 0.6305], ["Se", "2e", 0.5347, 0.25, 0.2556]]}}, "notes_on_the_results": {"notes": ["Through its 4 O and 3 Se, Er shares a face with 1 Sc, edges with 6 Er and 3 Sc, and corners with 6 Sc. Through its 4 O and 3 Se, Sc shares a face with 1 Er, edges with 3 Er and 6 Sc, and corners with 6 Er.", "The formation energy is relative to hcp Er (taken without spin, though weak 5d moments would lower that metal by about 20 meV per atom in r²SCAN with 4f frozen), hcp Sc (ferromagnetic in r²SCAN, unlike the real metal; the moments lower that metal by about 40 meV per Sc atom), O₂ molecules and trigonal Se.", "No moments survive from a start with parallel spins.", "The band gap is indirect, from Γ to a point near k = (0.5, 0.45, −0.5). The least direct gap lies at the zone-boundary point k = (0.5, 0, 0). Here k is in the reciprocal axes of the conventional cell."]}, "run_times": {"relaxation_and_ground_state": ["The learned potential PET-OMat, first guess at the structure, which DFT may not use (10 atoms): 9 s on 4 vCPUs (AMD EPYC).", "Our DFT code, r²SCAN single point, 2 runs (10 atoms): 13 s (54 k-points, spin-polarised) and 14 s (210 k-points) on 4 vCPUs (Intel Xeon).", "Our DFT code, r²SCAN relaxation (10 atoms, 54 k-points, 6 steps): 15 s on 4 vCPUs (Intel Xeon).", "Our DFT code, r²SCAN single point with band energies (10 atoms, 54 k-points, bands at 135 k-points): 7 s on 16 vCPUs (Intel Xeon).", "Our DFT code, r²SCAN single point with band energies, 2 runs (10 atoms, 54 k-points): 15 s (bands at 30 k-points) and 22 s (bands at 37 k-points) on 4 vCPUs (Intel Xeon).", "Together these used 7.7 vCPU-minutes."]}}